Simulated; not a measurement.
{"formula": "Pt5CuZn6", "space_group": "P2/m", "property": "optical response and colour of a metal", "method": {"name": "r²SCAN", "program": "dft", "known_error": "In our tests on 21 metals, its reflectance near 633 nm missed the measured one by 4 percentage points in the median, but by 19 to 28 in copper, TiN and AuAl₂, and in an earlier test by 38 in VN."}, "notes": ["The spectrum is that of independent particles, without local fields or spin–orbit coupling. The free electrons' damping isn't calculated, but taken as 0.1 eV. The transitions between bands are smeared by 0.1 eV, and their lifetimes, which would smooth peaks and dips, are left out.", "A reflectance is a flat surface's at normal incidence, and the colour is that of its mirror reflection in daylight. They and ε are means over polarisations. The film is free-standing and has that mean ε, and the sunlight is AM1.5G. The sphere is far smaller than the wavelength, and a value for a range is a mean over photon energy.", "The lowest plasmon is taken as the first energy at which ε₁ rises through zero with an ε₂ under 2, or under 5 if that zero is sharp. The strongest peak of energy loss can lie far higher. Over 8 eV ε₁ often grazes zero, so the plasmon can be many eV wide, and another zero could have counted. Its energy hasn't been tested against measurement."], "caution": "The crystal's structure or ground state is in some doubt; see the notes after the results.", "values": {"unscreened_plasma_energy_of_free_electrons_eV": 6.68, "least_unscreened_plasma_energy_over_polarisations_eV": 5.79, "polarisation_of_plasmon_and_onset": "in the direction in which the crystal conducts best", "lowest_plasmon_eV": 14.98, "interband_onset_eV": null, "reflectance_percent": {"450 nm": 52, "550 nm": 58, "633 nm": 61, "650 nm": 62}, "permittivity_at_633_nm": {"ε1": -6.8, "ε2": 14}, "interband_ε2": {"0.5 eV": 65, "0.75 eV": 28, "1 eV": 21, "1.25 eV": 18, "1.5 eV": 16, "2 eV": 13, "3 eV": 9.6, "5 eV": 7.0}, "plasmonic_quality_−ε1/ε2_at_633_nm": 0.5, "colour_CIELAB": {"L*": 81, "a*": 1, "b*": 5, "C*": 5}, "sunlight_absorbed_by_an_opaque_piece_percent": 33, "daylight_through_a_10_nm_film_percent": 32, "width_of_hyperbolic_range_eV": 0.0, "absorption_of_a_small_sphere_in_water_um2_per_um3": {"400 to 700 nm": 21, "700 to 1350 nm": 5.0}, "mean_interband_ε2_from_800_to_2500_nm": 25}, "structure": {"cell": {"a": 4.504, "b": 5.634, "c": 6.639, "beta": 96.34}, "sites": [["Pt", "1a", 0, 0, 0], ["Pt", "2m", 0.331, 0, 0.6691], ["Pt", "2n", 0.3255, 0.5, 0.6766], ["Cu", "1b", 0, 0.5, 0], ["Zn", "2j", 0.5, 0.2505, 0], ["Zn", "4o", 0.1725, 0.251, 0.3348]], "relaxed_in": "r²SCAN", "starting_structure": "a guess, made by putting other elements into another crystal's structure, and relaxing or resizing it with learned potentials"}, "ground_state": {"method": "r²SCAN", "program": "dft", "energy_above_hull_meV_per_atom": 0, "magnetic_order": "none"}, "notes_on_the_results": {"notes": ["The free electrons' plasma energy is 6.68 eV (8.1 at 33° from a, 5.9 at 26° from c and 5.8 along b). The plasmon is given for light polarised in the direction in which the crystal conducts best. That polarisation's ε₁ first rises through zero at 5.09 eV, but with an ε₂ of 5.9 that is too damped to count as a plasmon. The lowest zero that is sharp, or has little loss, is the plasmon at 14.98 eV.", "For light polarised in the direction in which the crystal conducts best, the ε₂ of the transitions between bands is already over 1 at 0.3 eV, the lowest energy that is looked at, so no onset is given. A clear window, in which it stays under 1 just above the plasmon, is looked for only where the plasmon lies under 5 eV.", "At 633 nm, by axis, ε is −15 + 9.7i at 39° from a, −3.1 + 16i at 33° from c and −2.3 + 15i along b. Depending on the polarisation, the reflectance runs from 52 to 78%, a contrast of 25 points by the unrounded values.", "The absorption of a small sphere of it in water has no strong, clear peak between 0.5 and 5 eV, but rises to 58 μm² per μm³ by 5 eV. The sphere's plasmon needs ε₁ near −3.5 and a small ε₂.", "From 5.18 eV to 6.15 eV, ε₁ is negative for one polarisation and positive for another, and that is the widest of several such stretches. But to count as hyperbolic it has to be larger in size than ε₂ in both, and no such range is 0.05 eV wide. Within that stretch it comes nearest at 5.98 eV, where ε is −0.31 + 5.6i at 40° from a and 0.41 + 7.0i at 33° from c.", "The remaining notes are on the crystal's structure and ground state.", "Learned potentials relaxed some other structures of this formula and put them higher, and DFT didn't calculate them, so one may still be lower."]}, "run_times": {"this_property": ["r²SCAN single point with independent-particle optics (12 atoms, 350 k-points, 175-point k-mesh for the optics, 170 bands, k·p interpolation between the k-points): 52 s on 16 vCPUs (AMD EPYC)."]}}